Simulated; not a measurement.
{"formula": "BaPdPtAl5", "space_group": "Imm2", "property": "Bader charges", "method": {"name": "r²SCAN, with Bader's analysis of the density", "program": "our DFT code", "known_error": "In our tests on over 100 crystals, our DFT code's and VASP's mean charges of an element differed by 0.01 e in the median, and by about 0.3 e at most, in perchlorates, where our DFT code's match a calculation with all the electrons."}, "notes": ["Sites are numbered by element in the order of the structure's list, and are given only where an element's atoms differ by 0.05 e or more.", "A Bader charge is not an oxidation state: in a salt it's usually smaller, and in an alloy it also counts how the atoms share the space.", "Our own script averages the atoms' charges, and gives any maximum of the density on a bond between two like atoms of a non-metal or metalloid to those atoms.", "Electrons between the atoms, as in an electride, count as an atom's unless the density has a maximum there.", "The values leave out spin–orbit coupling."], "structure": {"cell": {"a": 4.213, "b": 7.317, "c": 10.336}, "sites": [["Ba", "2a", 0, 0, 0], ["Pd", "2b", 0, 0.5, 0.2308], ["Pt", "2b", 0, 0.5, 0.7705], ["Al", "2b", 0, 0.5, 0.0017], ["Al", "4d", 0, 0.1871, 0.3363], ["Al", "4d", 0, 0.1886, 0.6614]], "relaxed_in": "r²SCAN", "starting_structure": "a calculated one from the Open Quantum Materials Database"}, "values": {"mean_charges_e": {"Ba": 1.2, "Pd": -3.45, "Pt": -4.16, "Al": 1.28}, "charges_of_unlike_sites_e": {"Al1": 1.42, "Al2": 1.3, "Al3": 1.19}, "mean_basin_volumes_Å3": {"Ba": 25.8, "Pd": 34.3, "Pt": 38.7, "Al": 12.1}}, "ground_state": {"method": "r²SCAN", "program": "our DFT code", "energy_above_hull_meV_per_atom": 1, "magnetic_order": "none"}, "run_times": {"this_property": ["Our DFT code, r²SCAN single point with Bader charges (8 atoms, 540 k-points): 31 s on 4 vCPUs (AMD EPYC)."]}}